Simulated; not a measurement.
{"formula": "SrGa2Te4", "space_group": "Cccm", "property": "infrared spectrum", "method": {"name": "r²SCAN+rVV10, from the harmonic vibrations at Γ and the Born charges, with the response to a field in r²SCAN", "program": "dft", "known_error": "In our tests of r²SCAN on 200 measured infrared and Raman lines of 41 crystals, half of the frequencies were within 1.6% and nine in ten within 7%, soft ones worst, but no intensity was compared with a measurement."}, "notes": ["By symmetry, the optical modes are 5Ag + 6B1g + 5B2g + 5B3g, seen in Raman spectra alone; 3B1u + 6B2u + 6B3u, seen in infrared spectra alone; and 3Au, seen in neither.", "Only a few kinds of bond are examined in naming a mode's motion, so it may also stretch others.", "The lines are at their harmonic, transverse frequencies. Stability away from Γ wasn't calculated. Intensities are areas, averaged over directions and for a mole of the formula as it's written. A relative one has the largest as 100, and is null where symmetry forbids the line. Brackets give the direction of the field that is absorbed. Only the main shares of the kinetic energy are given.", "The values leave out spin–orbit coupling.", "The remaining notes are on the crystal's structure and ground state.", "Without spin–orbit coupling, a narrow gap in r²SCAN+rVV10 of a compound of Sb, Te, Hg or Tl can be too wide as well as too narrow.", "With spin–orbit coupling a gap in r²SCAN+rVV10 is usually too narrow, so it needn't be nearer the real one than the gap without."], "caution": "The crystal's structure or ground state is in some doubt; see the notes after the results.", "structure": {"cell": {"a": 6.727, "b": 11.659, "c": 11.711}, "sites": [["Sr", "4a", 0, 0, 0.25], ["Ga", "8l", 0.0012, 0.2582, 0], ["Te", "8k", 0.25, 0.25, 0.1739], ["Te", "8l", 0.2377, 0.9236, 0]], "relaxed_in": "r²SCAN+rVV10", "starting_structure": "a measured one from the Crystallography Open Database"}, "values": {"infrared_active_lines": 15, "strongest_line_cm-1": 181, "its_intensity_km_per_mol": 457, "total_intensity_km_per_mol": 1293, "highest_polar_longitudinal_frequency_cm-1": 224, "lines": [{"frequency_cm-1": 35, "symmetry": "B3u (∥ a)", "relative_intensity": 0, "raman_active": false, "kinetic_energy": "Te 77%, Ga 23%"}, {"frequency_cm-1": 41, "symmetry": "B3g", "relative_intensity": null, "raman_active": true, "kinetic_energy": "Te 52%, Sr 47%"}, {"frequency_cm-1": 42, "symmetry": "B2u (∥ b)", "relative_intensity": 0, "raman_active": false, "kinetic_energy": "Te 76%, Ga 24%"}, {"frequency_cm-1": 48, "symmetry": "B2g", "relative_intensity": null, "raman_active": true, "kinetic_energy": "Te 70%, Sr 29%"}, {"frequency_cm-1": 55, "symmetry": "B3g", "relative_intensity": null, "raman_active": true, "kinetic_energy": "Te 67%, Ga 23%"}, {"frequency_cm-1": 57, "symmetry": "Au", "relative_intensity": null, "raman_active": false, "kinetic_energy": "Te 69%, Ga 31%"}, {"frequency_cm-1": 63, "symmetry": "B3u (∥ a)", "relative_intensity": 3, "raman_active": false, "kinetic_energy": "Sr 56%, Te 36%"}, {"frequency_cm-1": 65, "symmetry": "B2g", "relative_intensity": null, "raman_active": true, "kinetic_energy": "Te 61%, Ga 22%, Sr 17%"}, {"frequency_cm-1": 68, "symmetry": "B1g", "relative_intensity": null, "raman_active": true, "kinetic_energy": "Te 62%, Ga 33%"}, {"frequency_cm-1": 72, "symmetry": "B2u (∥ b)", "relative_intensity": 2, "raman_active": false, "kinetic_energy": "Te 52%, Sr 36%"}, {"frequency_cm-1": 72, "symmetry": "B1u (∥ c)", "relative_intensity": 1, "raman_active": false, "kinetic_energy": "Te 59%, Sr 27%"}, {"frequency_cm-1": 74, "symmetry": "Ag", "relative_intensity": null, "raman_active": true, "kinetic_energy": "Te 64%, Ga 36%"}, {"frequency_cm-1": 77, "symmetry": "B2g", "relative_intensity": null, "raman_active": true, "kinetic_energy": "Te 91%"}, {"frequency_cm-1": 86, "symmetry": "B3g", "relative_intensity": null, "raman_active": true, "kinetic_energy": "Te 95%"}, {"frequency_cm-1": 89, "symmetry": "Au", "relative_intensity": null, "raman_active": false, "kinetic_energy": "Te 99%"}, {"frequency_cm-1": 95, "symmetry": "B3g", "relative_intensity": null, "raman_active": true, "kinetic_energy": "Te 55%, Sr 40%"}, {"frequency_cm-1": 101, "symmetry": "B3u (∥ a)", "relative_intensity": 4, "raman_active": false, "kinetic_energy": "Te 64%, Sr 31%"}, {"frequency_cm-1": 104, "symmetry": "B1g", "relative_intensity": null, "raman_active": true, "kinetic_energy": "Te 57%, Sr 24%, Ga 19%"}, {"frequency_cm-1": 105, "symmetry": "B2u (∥ b)", "relative_intensity": 15, "raman_active": false, "kinetic_energy": "Te 68%, Sr 30%"}, {"frequency_cm-1": 109, "symmetry": "Ag", "relative_intensity": null, "raman_active": true, "kinetic_energy": "Te 75%, Ga 25%"}, {"frequency_cm-1": 116, "symmetry": "B2g", "relative_intensity": null, "raman_active": true, "kinetic_energy": "Sr 53%, Te 43%"}, {"frequency_cm-1": 117, "symmetry": "B1g", "relative_intensity": null, "raman_active": true, "kinetic_energy": "Sr 63%, Te 29%"}, {"frequency_cm-1": 119, "symmetry": "B3u (∥ a)", "relative_intensity": 0, "raman_active": false, "kinetic_energy": "Te 100%"}, {"frequency_cm-1": 121, "symmetry": "B1u (∥ c)", "relative_intensity": 29, "raman_active": false, "kinetic_energy": "Sr 61%, Te 39%"}, {"frequency_cm-1": 130, "symmetry": "B2u (∥ b)", "relative_intensity": 13, "raman_active": false, "kinetic_energy": "Te 78%, Sr 22%"}, {"frequency_cm-1": 141, "symmetry": "Ag", "relative_intensity": null, "raman_active": true, "kinetic_energy": "Te 99%"}, {"frequency_cm-1": 143, "symmetry": "B1g", "relative_intensity": null, "raman_active": true, "kinetic_energy": "Te 92%"}, {"frequency_cm-1": 172, "symmetry": "B3g", "relative_intensity": null, "raman_active": true, "kinetic_energy": "Ga 69%, Te 31%", "motion": "stretches Ga–Te"}, {"frequency_cm-1": 174, "symmetry": "Ag", "relative_intensity": null, "raman_active": true, "kinetic_energy": "Ga 62%, Te 38%", "motion": "stretches Ga–Te"}, {"frequency_cm-1": 175, "symmetry": "B2g", "relative_intensity": null, "raman_active": true, "kinetic_energy": "Ga 64%, Te 36%", "motion": "stretches Ga–Te"}, {"frequency_cm-1": 175, "symmetry": "B1g", "relative_intensity": null, "raman_active": true, "kinetic_energy": "Ga 58%, Te 39%", "motion": "stretches Ga–Te"}, {"frequency_cm-1": 181, "symmetry": "B2u (∥ b)", "relative_intensity": 8, "raman_active": false, "kinetic_energy": "Ga 73%, Te 27%", "motion": "stretches Ga–Te"}, {"frequency_cm-1": 181, "symmetry": "B3u (∥ a)", "relative_intensity": 100, "raman_active": false, "kinetic_energy": "Ga 75%, Te 25%", "motion": "stretches Ga–Te"}, {"frequency_cm-1": 204, "symmetry": "B1u (∥ c)", "relative_intensity": 43, "raman_active": false, "kinetic_energy": "Ga 67%, Te 33%", "motion": "stretches Ga–Te"}, {"frequency_cm-1": 207, "symmetry": "B2u (∥ b)", "relative_intensity": 36, "raman_active": false, "kinetic_energy": "Ga 70%, Te 30%", "motion": "stretches Ga–Te"}, {"frequency_cm-1": 207, "symmetry": "B3u (∥ a)", "relative_intensity": 27, "raman_active": false, "kinetic_energy": "Ga 71%, Te 29%", "motion": "stretches Ga–Te"}, {"frequency_cm-1": 218, "symmetry": "Au", "relative_intensity": null, "raman_active": false, "kinetic_energy": "Ga 68%, Te 32%", "motion": "stretches Ga–Te"}, {"frequency_cm-1": 237, "symmetry": "Ag", "relative_intensity": null, "raman_active": true, "kinetic_energy": "Ga 76%, Te 24%", "motion": "stretches Ga–Te"}, {"frequency_cm-1": 240, "symmetry": "B1g", "relative_intensity": null, "raman_active": true, "kinetic_energy": "Ga 79%, Te 21%", "motion": "stretches Ga–Te"}]}, "ground_state": {"method": "r²SCAN+rVV10", "program": "dft", "energy_above_hull_meV_per_atom": 0, "magnetic_order": "none"}, "notes_on_the_results": {"notes": ["The Born charges, as means over directions and each element's atoms, are 2.64 for Sr, 2.71 for Ga and −2.01 for Te. A line's dipole needn't follow from the mean Born charges, since their principal values run from 1.93 to 2.99 for Sr, from 2.16 to 3.79 for Ga and from −2.54 to −1.48 for Te.", "The remaining notes are on the crystal's structure and ground state.", "Learned potentials relaxed some other structures of this formula and put them higher, and DFT didn't calculate them, so one may still be lower."]}, "run_times": {"this_property": ["r²SCAN+rVV10 finite-difference Γ-point phonons with their ground state (14 atoms, 108 k-points): 4.0 min on 16 vCPUs (AMD EPYC).", "r²SCAN DFPT permittivity and Born charges with their ground state (14 atoms, 108 k-points, 256-point k-mesh for the density and further k-points of its own for the field's response): 4.3 min on 16 vCPUs (AMD EPYC).", "Together these used 2.2 vCPU-hours."]}}